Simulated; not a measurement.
{"formula": "RbMnICl2", "space_group": "P2_1/m", "property": "effective masses", "method": {"name": "r²SCAN+U+rVV10 without spin–orbit coupling or phonons, as the bare bands' conductivity masses, averaged over each edge's carriers at 300 K", "program": "The DFT code and BoltzTraP2 26.3.1"}, "notes": ["A carrier's mass is the harmonic mean over directions.", "The distance to the next band is the least at one k-point, among the states within 0.1 eV of the edge.", "The masses are averaged over magnetic domains.", "Spin–orbit coupling on its heavy atoms can change the masses markedly.", "The moments are held in their order, which a real crystal may have lost at 300 K. Another order, even of nearly the same energy, can halve or double a heavy mass.", "These masses can depend strongly on the U, and with the same U two codes differed by a quarter in one of our tests. Real carriers in such a crystal may hop as small polarons, which are left out.", "The remaining notes are on the crystal's structure and ground state.", "In our tests on five chlorides and bromides, the gap in r²SCAN with a U was up to 1.5 eV too narrow.", "With spin–orbit coupling a gap in r²SCAN+U+rVV10 is usually too narrow, so it needn't be nearer the real one than the gap without.", "r²SCAN+U+rVV10 can choose the wrong magnetic order, or give one to a crystal that really has none."], "caution": "Some of these results are doubtful; see the notes after them.", "structure": {"cell": {"a": 8.569, "b": 5.311, "c": 7.451, "beta": 93.36}, "sites": [["Rb", "2e", 0.1645, 0.25, 0.2742], ["Mn", "2e", 0.4489, 0.25, 0.813], ["I", "2e", 0.131, 0.25, 0.7684], ["Cl", "2e", 0.5321, 0.25, 0.1337], ["Cl", "2e", 0.6443, 0.25, 0.6094]], "relaxed_in": "r²SCAN+U+rVV10 (U = 1.7 eV on Mn)", "starting_structure": "a calculated one from the Alexandria database"}, "values": {"electron_mass_mₑ": 9.4, "electron_masses_by_direction_mₑ": {"along b": 4.6, "at 12° from [10−1]": 17, "at 4° from [101]": 25}, "electron_density_of_states_mass_mₑ": 7.2, "effective_density_of_conduction_states_at_300_K_per_cm3": 4.8e+20, "distance_to_the_next_conduction_band_of_its_spin_eV": 0.0, "hole_mass_mₑ": 7.3, "hole_masses_by_direction_mₑ": {"at 17° from [101]": 5.2, "along b": 7.3, "at 9° from [10−1]": 12}, "hole_density_of_states_mass_mₑ": 5.8, "effective_density_of_valence_states_at_300_K_per_cm3": 3.5e+20, "distance_to_the_next_valence_band_of_its_spin_eV": 0.0}, "ground_state": {"method": "r²SCAN+U+rVV10", "program": "dft", "energy_above_hull_meV_per_atom": 64, "magnetic_order": "antiferromagnetic"}, "notes_on_the_results": {"notes": ["The magnetic cell is twice as large as the crystal's primitive cell. That folds the bands, so the next band can be the same one, brought from another wavevector.", "The remaining notes are on the crystal's structure and ground state.", "The crystal's relaxation moved far from the starting structure."], "on_the_method": {"known_error": "We have no test on magnets or on bands as narrow as its electrons' and holes', whose masses depend strongly on the functional and the U, and whose real carriers often hop as small polarons."}}, "run_times": {"this_property": ["r²SCAN+U+rVV10 single point with band energies, 5 runs (20 atoms, 4×4×4 k-mesh, spin-polarised): from 71 s (bands at 42 k-points) to 4.7 min (bands at 320 k-points) on 16 vCPUs, summing to 14 min.", "BoltzTraP2, band interpolation and Boltzmann transport (20 atoms, 36 bands, 407 irreducible k-points): 10 s on 4 vCPUs (Intel Xeon).", "Together these used 3.8 vCPU-hours."]}}